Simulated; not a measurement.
{"formula": "RuRhP", "space_group": "F-43m", "property": "Bader charges", "method": {"name": "r²SCAN, with Bader's analysis of the density", "program": "our DFT code", "known_error": "In our tests on over 100 crystals, our DFT code's and VASP's mean charges of an element differed by 0.01 e in the median, and by about 0.3 e at most, in perchlorates, where our DFT code's match a calculation with all the electrons."}, "notes": ["A Bader charge is not an oxidation state: in a salt it's usually smaller, and in an alloy it also counts how the atoms share the space.", "Our own script averages the atoms' charges, and gives any maximum of the density on a bond between two like atoms of a non-metal or metalloid to those atoms.", "Electrons between the atoms, as in an electride, count as an atom's unless the density has a maximum there."], "structure": {"cell": {"a": 5.51}, "sites": [["Ru", "4a", 0, 0, 0], ["Rh", "4b", 0.5, 0.5, 0.5], ["P", "4c", 0.25, 0.25, 0.25]], "relaxed_in": "r²SCAN", "starting_structure": "a calculated one from the Alexandria database"}, "values": {"mean_charges_e": {"Ru": 0.14, "Rh": -0.1, "P": -0.04}, "mean_basin_volumes_Å3": {"Ru": 14.9, "Rh": 15.2, "P": 11.8}}, "ground_state": {"method": "r²SCAN", "program": "our DFT code", "energy_above_hull_meV_per_atom": 49, "magnetic_order": "none"}, "run_times": {"this_property": ["Our DFT code, r²SCAN single point with Bader charges (3 atoms, 17×17×17 k-mesh): 11 s on 4 vCPUs (AMD EPYC)."]}}